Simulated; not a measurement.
{"subject": "A step of wet etching: the Ge–Ge bond of Ge(OH)–Ge at a corner of a ten-atom cage cut from germanium and capped with H, as on a (111) face, attacked in water by water, with 3 further water molecules", "context": "The cluster is a free molecule that stands for one site of germanium, with no lattice to hold it. The etchant is met in rinses and every aqueous bath. Clusters and etchants are crossed systematically, so this needn't be a workable etch, and one step's rate isn't a film's etch rate.", "cluster_smiles": "[OH][Ge:1]12[GeH2][GeH]3[GeH2][GeH]([GeH2][GeH]([GeH2]3)[GeH2:2]1)[GeH2]2", "etchant_smiles": "[OH2:3]", "numbered_atoms": "1 is the centre, 2 leaves it, and 3 or an atom like it attacks. Protons on N, O, S and halogens are free to move, so the names are of the starting forms.", "total_charge": 0, "method": {"search": "A learned potential (OrbMol-v2), with a correction for the solvent that we fitted to DFT, searched at random for the complexes, intermediates and saddles, with protons passing directly or by way of the other molecules. It kept only paths on which the named etchant breaks the named bond, though a water may bind the centre too, and which leave the cluster's other bonds whole. So an attack by another of the molecules, on another bond or on a capping group may be faster. Most of that search ran on a quicker network that we taught to copy the potential, which then refined the lowest. All structures are closed shells, so no path by way of radicals, or of the solid's own electrons and holes, was searched.", "structures_and_vibrations": "B3LYP-D4 in PySCF, in a C-PCM continuum of water with SMD's radii (but at least 2 Å for metals), then converged the lowest candidates, followed each saddle downhill to both its ends by relaxations in short steps, and gave the vibrations, by differences of its forces. Its basis is def2-SVP on H to F, and def2-TZVP on heavier atoms without the main groups' f functions, with diffuse functions on N, chalcogens and halogens. Every structure, vibration and energy here is from DFT or beyond. ", "energies": "Final energies are single points by PySCF, in the def2-TZVPD basis with density fitting, in SMD's continuum of water at 25 °C, with SMD18's radii for Br and I and at least 2 Å for each metal. Elements past Kr have def2's scalar-relativistic core potentials, and there is no other relativity, no spin–orbit coupling and no counterpoise correction. The second continuum is C-PCM, with 1.2 times the van der Waals radii (1.32 Å for H, and at least 2.4 Å for metals) and no surface tensions. The values in a vacuum are on the same structures. There most ions with two or more negative charges don't bind their last electrons, which only the basis holds in.", "charges_and_bond_orders": "Charges, Wiberg's bond orders (both in intrinsic atomic orbitals) and frontier levels are ωB97M-V's in SMD. Atoms are numbered by their lines in that point's own structure, and angles are in degrees.", "free_energies": "A free energy adds to each method's energy the zero-point and thermal terms of a rigid rotor and harmonic oscillator, with Grimme's free-rotor entropy for soft modes, at 1 mol/L. Each state is the lowest arrangement that was found for it, with no symmetry number or entropy of conformers, so values are for one bond. Changes of conformer and of hydrogen bonds, the moves of protons away from an intermediate's centre or within the reactants' and products' complexes, and a metal's uptake of water are all taken to be fast.", "barriers_and_rates": "The barrier is the largest rise in free energy along the path, from the separate reactants, their complex, or any intermediate that is reached before that rise's top. B3LYP-D4, with estimated thermal terms, judges which minima off the path are so reached. But where such a minimum seemed deep enough to raise the barrier, and its way in lay within about 30 kJ/mol of that top, ωB97M-V at 25 °C settles it for all methods. Every method's barrier is along the path that is lowest by ωB97M-V, which needn't be its own lowest. Rates are Eyring's, with no tunnelling or recrossing. The continuum is that of pure water at 25 °C at every temperature, which is a rough stand-in for a hot or concentrated bath, and its own entropy is counted in the energy. Bringing molecules together costs a gas's entropy here, so a barrier from the separate reactants probably grows too fast with temperature, by roughly 15 kJ/mol in 100 K, and these rates give no reliable activation energy."}, "known_errors": "These calculations missed their check against measurements, in every method. On 31 measured rates of molecules in water, ωB97M-V's barriers are 13 kJ/mol (17%) off on average, which is over a hundredfold in rate. It orders 49 of 53 clearly different pairs of molecules' rates rightly, but its differences are about as far off as the measured ones are large. Against 19 etch rates of Si, Ge and their compounds, each taken as one site's barrier, it's 27 kJ/mol (30%) off, and orders only 16 of 21 clear pairs rightly, so it doesn't predict selectivities. Its 22 activation energies are 30 kJ/mol (51%) too low on average. No molecule tested an oxidation, fluoride's attack on Si, or any bond of Si or Ge but Si–O, and nothing tested HfO₂, ZrO₂, a low-k film or any III–V compound but AlN. For bonds of Ge, ωB97M-V rightly makes SiGe slower than Si in TMAH, but with a barrier 40 kJ/mol (46%) too high. That of Ge in H₂O₂ is 57 (83%) too high, which wrongly makes it slower than Si there, though it really etches far faster. In our own tests, three new searches in place of the one, with an earlier and less thorough way of following them up, moved 102 barriers by 4 kJ/mol (6%) on average, 13 of them by over 10, and by at most 26. Converging and vibrating the structures again in a triple-zeta basis on every atom moved 21 smaller cases' barriers by 1.2 kJ/mol (1.4%) on average, and by at most 4. The forces leave out the grid's response. Adding it, on a finer grid, moved 34 structures' free energies by 0.3 kJ/mol on average (0.4% of a typical barrier), and by at most 3.", "separate_reactants": {"about": "The zero of every level is the cluster alone at 1 mol/L, and the etchant together with its waters at 13.8 mol/L, which is pure water's 55.3 shared among such clusters, each in the continuum.", "cluster": {"centre": "Ge2", "centre's_charge": 0.48, "centre's_neighbours": [{"atoms": "Ge2–Ge10", "group": "GeH₂(Ge), which leaves", "length_ang": 2.448, "bond_order": 0.95, "charge": 0.14}, {"atoms": "Ge2–O1", "group": "OH", "length_ang": 1.857, "bond_order": 0.73, "charge": -0.88, "hydrogen_bonds_accepted": 0, "angle_from_the_leaving_atom": 110}, {"atoms": "Ge2–Ge3", "group": "GeH₂(Ge)", "length_ang": 2.441, "bond_order": 0.97, "charge": 0.16, "angle_from_the_leaving_atom": 111}, {"atoms": "Ge2–Ge11", "group": "GeH₂(Ge)", "length_ang": 2.448, "bond_order": 0.95, "charge": 0.14, "angle_from_the_leaving_atom": 110}], "highest_filled_eV": -8.569, "lowest_empty_eV": 0.676}, "etchant_with_its_waters": {"molecules": "4 H₂O", "highest_filled_eV": -11.552}}, "mechanism": "associative: the centre takes a new group, and the bond breaks afterwards", "lowest_path_found": [{"point": "the reactants' complex", "molecules": "Ge₁₀H₁₆O + 4 H₂O", "free_energy_at_25_C_kJ_per_mol": {"ωB97M-V": 10.7, "PBE0-D3(BJ)": 6.7, "r²SCAN-D4": 9.2, "LC-ωPBE-D3(BJ)": 8.6, "ωB97M-V in C-PCM": 26.7}, "energy_without_thermal_terms_by_ωB97M-V_kJ_per_mol": -39.5, "centre": "Ge2", "centre's_charge": 0.44, "centre's_neighbours": [{"atoms": "Ge2–Ge10", "group": "GeH₂(Ge), which leaves", "length_ang": 2.446, "bond_order": 0.95, "charge": 0.15}, {"atoms": "Ge2–O1", "group": "OH", "length_ang": 1.865, "bond_order": 0.7, "charge": -0.8, "hydrogen_bonds_accepted": 2, "angle_from_the_leaving_atom": 109}, {"atoms": "Ge2–Ge3", "group": "GeH₂(Ge)", "length_ang": 2.445, "bond_order": 0.96, "charge": 0.15, "angle_from_the_leaving_atom": 111}, {"atoms": "Ge2–Ge11", "group": "GeH₂(Ge)", "length_ang": 2.44, "bond_order": 0.97, "charge": 0.16, "angle_from_the_leaving_atom": 111}], "imaginary_modes_counted_as_real_per_cm": ["33i"]}, {"point": "saddle 1", "what": "Between the two ends of its descents, Ge2–O14 forms, H35 moves from O14 to O13 and H38 moves from O13 to O15.", "unstable_mode_per_cm": "455i", "that_mode_mostly_changes": ["O13–H38", "O14–H35", "O15–H38"], "free_energy_at_25_C_kJ_per_mol": {"ωB97M-V": 132.8, "PBE0-D3(BJ)": 119.1, "r²SCAN-D4": 108.8, "LC-ωPBE-D3(BJ)": 136.2, "ωB97M-V in C-PCM": 130.9}, "energy_without_thermal_terms_by_ωB97M-V_kJ_per_mol": 93.2, "note": "By ωB97M-V, with the thermal terms, it lies under a neighbouring minimum, and so is no barrier from that side.", "centre": "Ge2", "centre's_charge": 0.62, "centre's_neighbours": [{"atoms": "Ge2–Ge10", "group": "GeH₂(Ge), which leaves", "length_ang": 2.589, "bond_order": 0.77, "charge": -0.03}, {"atoms": "Ge2–O1", "group": "OH", "length_ang": 1.905, "bond_order": 0.62, "charge": -0.81, "hydrogen_bonds_accepted": 1, "angle_from_the_leaving_atom": 91}, {"atoms": "Ge2–Ge3", "group": "GeH₂(Ge)", "length_ang": 2.455, "bond_order": 0.93, "charge": 0.15, "angle_from_the_leaving_atom": 98}, {"atoms": "Ge2–Ge11", "group": "GeH₂(Ge)", "length_ang": 2.46, "bond_order": 0.93, "charge": 0.15, "angle_from_the_leaving_atom": 95}, {"atoms": "Ge2–O14", "group": "OH", "length_ang": 2.167, "bond_order": 0.33, "charge": -0.88, "hydrogen_bonds_accepted": 1, "angle_from_the_leaving_atom": 172}], "other_changing_bonds": [{"atoms": "O13–H35", "length_ang": 1.093, "bond_order": 0.56}, {"atoms": "O13–H38", "length_ang": 1.326, "bond_order": 0.33}, {"atoms": "O14–H35", "length_ang": 1.379, "bond_order": 0.3}, {"atoms": "O15–H38", "length_ang": 1.118, "bond_order": 0.52}], "other_imaginary_modes_counted_as_real_per_cm": ["17i"]}, {"point": "intermediate 1", "what": "an adduct", "molecules": "Ge₁₀H₁₇O₂⁻ + H₃O⁺ + 2 H₂O", "free_energy_at_25_C_kJ_per_mol": {"ωB97M-V": 136.3, "PBE0-D3(BJ)": 124.5, "r²SCAN-D4": 115.3, "LC-ωPBE-D3(BJ)": 143.1, "ωB97M-V in C-PCM": 134.2}, "energy_without_thermal_terms_by_ωB97M-V_kJ_per_mol": 89.6, "centre": "Ge2", "centre's_charge": 0.65, "centre's_neighbours": [{"atoms": "Ge2–Ge10", "group": "GeH₂(Ge), which leaves", "length_ang": 2.458, "bond_order": 0.93, "charge": 0.14}, {"atoms": "Ge2–O1", "group": "OH", "length_ang": 1.925, "bond_order": 0.59, "charge": -0.8, "hydrogen_bonds_accepted": 1, "angle_from_the_leaving_atom": 114}, {"atoms": "Ge2–Ge3", "group": "GeH₂(Ge)", "length_ang": 2.623, "bond_order": 0.73, "charge": -0.06, "angle_from_the_leaving_atom": 96}, {"atoms": "Ge2–Ge11", "group": "GeH₂(Ge)", "length_ang": 2.465, "bond_order": 0.92, "charge": 0.14, "angle_from_the_leaving_atom": 123}, {"atoms": "Ge2–O15", "group": "OH", "length_ang": 2.055, "bond_order": 0.42, "charge": -0.9, "hydrogen_bonds_accepted": 1, "angle_from_the_leaving_atom": 92}], "imaginary_modes_counted_as_real_per_cm": ["7i"]}, {"point": "held point 1", "what": "No lower saddle was found for this part, in which Ge2–Ge10 breaks. In its place this is the structure relaxed with Ge2–Ge10 held apart, from which DFT falls to the bonded side when it's let go.", "force_left_on_that_bond_eV_per_ang": 0.05, "free_energy_at_25_C_kJ_per_mol": {"ωB97M-V": 138.8, "PBE0-D3(BJ)": 136.3, "r²SCAN-D4": 129.0, "LC-ωPBE-D3(BJ)": 158.1, "ωB97M-V in C-PCM": 139.9}, "energy_without_thermal_terms_by_ωB97M-V_kJ_per_mol": 95.3, "note": "By ωB97M-V, with the thermal terms, it lies under a neighbouring minimum, and so is no barrier from that side.", "centre": "Ge2", "centre's_charge": 0.9, "centre's_neighbours": [{"atoms": "Ge2–Ge10", "group": "GeH₂(Ge), which leaves", "length_ang": 3.998, "bond_order": 0, "charge": -0.38}, {"atoms": "Ge2–O1", "group": "OH", "length_ang": 1.842, "bond_order": 0.74, "charge": -0.82, "hydrogen_bonds_accepted": 1, "angle_from_the_leaving_atom": 157}, {"atoms": "Ge2–Ge3", "group": "GeH₂(Ge)", "length_ang": 2.454, "bond_order": 0.93, "charge": 0.15, "angle_from_the_leaving_atom": 85}, {"atoms": "Ge2–Ge11", "group": "GeH₂(Ge)", "length_ang": 2.452, "bond_order": 0.93, "charge": 0.15, "angle_from_the_leaving_atom": 81}, {"atoms": "Ge2–O14", "group": "OH", "length_ang": 1.866, "bond_order": 0.65, "charge": -0.81, "hydrogen_bonds_accepted": 1, "angle_from_the_leaving_atom": 58}]}, {"point": "intermediate 2", "what": "an intermediate with the bond broken and a new group on the centre", "molecules": "Ge₁₀H₁₇O₂⁻ + H₃O⁺ + 2 H₂O", "free_energy_at_25_C_kJ_per_mol": {"ωB97M-V": 139.5, "PBE0-D3(BJ)": 135.0, "r²SCAN-D4": 126.5, "LC-ωPBE-D3(BJ)": 158.7, "ωB97M-V in C-PCM": 142.8}, "energy_without_thermal_terms_by_ωB97M-V_kJ_per_mol": 92.8, "centre": "Ge2", "centre's_charge": 0.91, "centre's_neighbours": [{"atoms": "Ge2–Ge10", "group": "GeH₂(Ge), which leaves", "length_ang": 4.15, "bond_order": 0, "charge": -0.35}, {"atoms": "Ge2–O1", "group": "OH", "length_ang": 1.842, "bond_order": 0.74, "charge": -0.83, "hydrogen_bonds_accepted": 1, "angle_from_the_leaving_atom": 147}, {"atoms": "Ge2–Ge3", "group": "GeH₂(Ge)", "length_ang": 2.455, "bond_order": 0.93, "charge": 0.14, "angle_from_the_leaving_atom": 82}, {"atoms": "Ge2–Ge11", "group": "GeH₂(Ge)", "length_ang": 2.454, "bond_order": 0.93, "charge": 0.15, "angle_from_the_leaving_atom": 92}, {"atoms": "Ge2–O15", "group": "OH", "length_ang": 1.861, "bond_order": 0.66, "charge": -0.81, "hydrogen_bonds_accepted": 1, "angle_from_the_leaving_atom": 50}]}, {"point": "saddle 2", "what": "Between the two ends of its descents, H39 moves from O13 to O15.", "unstable_mode_per_cm": "607i", "that_mode_mostly_changes": ["O15–H39", "O13–H39"], "free_energy_at_25_C_kJ_per_mol": {"ωB97M-V": 132.4, "PBE0-D3(BJ)": 127.8, "r²SCAN-D4": 119.2, "LC-ωPBE-D3(BJ)": 150.5, "ωB97M-V in C-PCM": 135.7}, "energy_without_thermal_terms_by_ωB97M-V_kJ_per_mol": 95.5, "note": "By ωB97M-V, with the thermal terms, it lies under a neighbouring minimum, and so is no barrier from that side.", "centre": "Ge2", "centre's_charge": 0.89, "centre's_neighbours": [{"atoms": "Ge2–Ge10", "group": "GeH₂(Ge), which leaves", "length_ang": 4.142, "bond_order": 0, "charge": -0.34}, {"atoms": "Ge2–O1", "group": "OH", "length_ang": 1.836, "bond_order": 0.76, "charge": -0.83, "hydrogen_bonds_accepted": 1, "angle_from_the_leaving_atom": 147}, {"atoms": "Ge2–Ge3", "group": "GeH₂(Ge)", "length_ang": 2.454, "bond_order": 0.94, "charge": 0.15, "angle_from_the_leaving_atom": 84}, {"atoms": "Ge2–Ge11", "group": "GeH₂(Ge)", "length_ang": 2.454, "bond_order": 0.94, "charge": 0.17, "angle_from_the_leaving_atom": 88}, {"atoms": "Ge2–O15", "group": "OH", "length_ang": 1.893, "bond_order": 0.61, "charge": -0.75, "hydrogen_bonds_accepted": 1, "angle_from_the_leaving_atom": 50}], "other_changing_bonds": [{"atoms": "O13–H39", "length_ang": 1.203, "bond_order": 0.42}, {"atoms": "O15–H39", "length_ang": 1.215, "bond_order": 0.42}]}, {"point": "intermediate 3", "what": "an intermediate with the bond broken and a new group on the centre", "molecules": "Ge₁₀H₁₈O₂ + 3 H₂O", "free_energy_at_25_C_kJ_per_mol": {"ωB97M-V": 136.0, "PBE0-D3(BJ)": 134.8, "r²SCAN-D4": 127.9, "LC-ωPBE-D3(BJ)": 155.6, "ωB97M-V in C-PCM": 141.6}, "energy_without_thermal_terms_by_ωB97M-V_kJ_per_mol": 92.0, "centre": "Ge2", "centre's_charge": 0.88, "centre's_neighbours": [{"atoms": "Ge2–Ge10", "group": "GeH₂(Ge), which leaves", "length_ang": 4.176, "bond_order": 0, "charge": -0.33}, {"atoms": "Ge2–O1", "group": "OH", "length_ang": 1.828, "bond_order": 0.78, "charge": -0.82, "hydrogen_bonds_accepted": 1, "angle_from_the_leaving_atom": 144}, {"atoms": "Ge2–Ge3", "group": "GeH₂(Ge)", "length_ang": 2.454, "bond_order": 0.94, "charge": 0.17, "angle_from_the_leaving_atom": 85}, {"atoms": "Ge2–Ge11", "group": "GeH₂(Ge)", "length_ang": 2.455, "bond_order": 0.94, "charge": 0.18, "angle_from_the_leaving_atom": 86}, {"atoms": "Ge2–O15", "group": "OH₂", "length_ang": 1.934, "bond_order": 0.55, "charge": -0.69, "hydrogen_bonds_accepted": 0, "angle_from_the_leaving_atom": 47}]}, {"point": "saddle 3", "what": "Between the two ends of its descents, H39 moves from O15 to Ge10.", "unstable_mode_per_cm": "971i", "that_mode_mostly_changes": ["O15–H39", "Ge10–H39"], "free_energy_at_25_C_kJ_per_mol": {"ωB97M-V": 133.1, "PBE0-D3(BJ)": 130.3, "r²SCAN-D4": 120.5, "LC-ωPBE-D3(BJ)": 143.4, "ωB97M-V in C-PCM": 146.8}, "energy_without_thermal_terms_by_ωB97M-V_kJ_per_mol": 101.3, "note": "By ωB97M-V, with the thermal terms, it lies under a neighbouring minimum, and so is no barrier from that side.", "centre": "Ge2", "centre's_charge": 0.88, "centre's_neighbours": [{"atoms": "Ge2–Ge10", "group": "GeH₂(Ge), which leaves", "length_ang": 4.053, "bond_order": 0, "charge": -0.18}, {"atoms": "Ge2–O1", "group": "OH", "length_ang": 1.846, "bond_order": 0.73, "charge": -0.8, "hydrogen_bonds_accepted": 2, "angle_from_the_leaving_atom": 149}, {"atoms": "Ge2–Ge3", "group": "GeH₂(Ge)", "length_ang": 2.45, "bond_order": 0.94, "charge": 0.17, "angle_from_the_leaving_atom": 82}, {"atoms": "Ge2–Ge11", "group": "GeH₂(Ge)", "length_ang": 2.45, "bond_order": 0.94, "charge": 0.16, "angle_from_the_leaving_atom": 90}, {"atoms": "Ge2–O15", "group": "OH₂", "length_ang": 1.895, "bond_order": 0.62, "charge": -0.73, "hydrogen_bonds_accepted": 0, "angle_from_the_leaving_atom": 48}], "other_changing_bonds": [{"atoms": "Ge10–H39", "length_ang": 1.903, "bond_order": 0.48}, {"atoms": "O15–H39", "length_ang": 1.203, "bond_order": 0.42}]}, {"point": "the products' complex", "molecules": "Ge₁₀H₁₈O₂ + 3 H₂O", "free_energy_at_25_C_kJ_per_mol": {"ωB97M-V": 21.6, "PBE0-D3(BJ)": 36.0, "r²SCAN-D4": 26.8, "LC-ωPBE-D3(BJ)": 23.7, "ωB97M-V in C-PCM": 37.1}, "energy_without_thermal_terms_by_ωB97M-V_kJ_per_mol": -18.4, "centre": "Ge2", "centre's_charge": 0.9, "centre's_neighbours": [{"atoms": "Ge2–Ge10", "group": "GeH₃(Ge), which leaves", "length_ang": 4.372, "bond_order": 0, "charge": 0.28}, {"atoms": "Ge2–O1", "group": "OH", "length_ang": 1.865, "bond_order": 0.67, "charge": -0.81, "hydrogen_bonds_accepted": 2}, {"atoms": "Ge2–Ge3", "group": "GeH₂(Ge)", "length_ang": 2.447, "bond_order": 0.94, "charge": 0.16}, {"atoms": "Ge2–Ge11", "group": "GeH₂(Ge)", "length_ang": 2.447, "bond_order": 0.93, "charge": 0.13}, {"atoms": "Ge2–O15", "group": "OH", "length_ang": 1.821, "bond_order": 0.78, "charge": -0.9, "hydrogen_bonds_accepted": 0}]}], "barrier": {"at_25_C_kJ_per_mol": {"ωB97M-V": 139.5, "PBE0-D3(BJ)": 136.3, "r²SCAN-D4": 129.0, "LC-ωPBE-D3(BJ)": 158.7, "ωB97M-V in C-PCM": 146.8}, "range_over_the_methods_kJ_per_mol": 29.7, "that_range_as_percent_of_ωB97M-V's_barrier": 21, "by_ωB97M-V_it_runs": "from the separate reactants to intermediate 2", "its_parts_by_ωB97M-V_kJ_per_mol": {"energy_in_a_vacuum": 103.1, "the_continuum": -10.3, "zero_point_energy": 0.5, "thermal_enthalpy": -0.6, "minus_T_times_entropy": 46.8}, "the_same_rise_by_the_structures'_B3LYP-D4_kJ_per_mol": 142.4}, "rates": [{"celsius": 25, "barrier_by_ωB97M-V_kJ_per_mol": 139.5, "log10_of_the_rate_per_second_in_pure_water": {"ωB97M-V": -11.6, "PBE0-D3(BJ)": -11.1, "r²SCAN-D4": -9.8, "LC-ωPBE-D3(BJ)": -15.0, "ωB97M-V in C-PCM": -12.9}}, {"celsius": 80, "barrier_by_ωB97M-V_kJ_per_mol": 149.0, "log10_of_the_rate_per_second_in_pure_water": {"ωB97M-V": -9.2, "PBE0-D3(BJ)": -8.7, "r²SCAN-D4": -7.6, "LC-ωPBE-D3(BJ)": -12.0, "ωB97M-V in C-PCM": -10.2}}, {"celsius": 160, "barrier_by_ωB97M-V_kJ_per_mol": 163.0, "log10_of_the_rate_per_second_in_pure_water": {"ωB97M-V": -6.7, "PBE0-D3(BJ)": -6.3, "r²SCAN-D4": -5.5, "LC-ωPBE-D3(BJ)": -9.0, "ωB97M-V in C-PCM": -7.4}}], "another_path": {"mechanism": "direct: no adduct of the new group was found to lie on the path", "points": ["the reactants' complex", {"point": "held point 2", "what": "No lower saddle was found for this part, in which Ge2–O14 forms and Ge2–Ge10 breaks. In its place this is the structure relaxed with Ge2–Ge10 held apart, from which DFT falls to the bonded side when it's let go.", "force_left_on_that_bond_eV_per_ang": 0.08, "free_energy_at_25_C_kJ_per_mol": {"ωB97M-V": 141.2, "PBE0-D3(BJ)": 142.3, "r²SCAN-D4": 135.2, "LC-ωPBE-D3(BJ)": 163.2, "ωB97M-V in C-PCM": 146.7}, "energy_without_thermal_terms_by_ωB97M-V_kJ_per_mol": 96.6, "centre": "Ge2", "centre's_charge": 0.88, "centre's_neighbours": [{"atoms": "Ge2–Ge10", "group": "GeH₂(Ge), which leaves", "length_ang": 3.997, "bond_order": 0.04, "charge": -0.38}, {"atoms": "Ge2–O1", "group": "OH", "length_ang": 1.836, "bond_order": 0.72, "charge": -0.84, "hydrogen_bonds_accepted": 1, "angle_from_the_leaving_atom": 58}, {"atoms": "Ge2–Ge3", "group": "GeH₂(Ge)", "length_ang": 2.456, "bond_order": 0.93, "charge": 0.17, "angle_from_the_leaving_atom": 87}, {"atoms": "Ge2–Ge11", "group": "GeH₂(Ge)", "length_ang": 2.455, "bond_order": 0.93, "charge": 0.16, "angle_from_the_leaving_atom": 88}, {"atoms": "Ge2–O14", "group": "OH₂", "length_ang": 1.92, "bond_order": 0.59, "charge": -0.68, "hydrogen_bonds_accepted": 0, "angle_from_the_leaving_atom": 155}]}, "intermediate 3", "saddle 3", "the products' complex"], "barrier_at_25_C_kJ_per_mol": {"ωB97M-V": 141.2, "PBE0-D3(BJ)": 142.3, "r²SCAN-D4": 135.2, "LC-ωPBE-D3(BJ)": 163.2, "ωB97M-V in C-PCM": 146.8}}, "net_reaction": {"about": "That bond's reaction with the neutral reagent, between separate molecules in the continuum with no explicit water, each at 1 mol/L but for water, which is pure. Against eight measured equilibria, ωB97M-V's net reactions are 28 kJ/mol (109%) too favourable for the four in which HF replaces a borate's OH, and 6 (47%) off on average for the rest.", "smiles": "O + [OH][Ge]12[GeH2][GeH]3[GeH2][GeH]([GeH2][GeH]([GeH2]3)[GeH2]1)[GeH2]2 >> [OH][Ge]1([OH])[GeH2][GeH]2[GeH2][GeH]([GeH3])[GeH2][GeH]([GeH2]2)[GeH2]1", "free_energy_at_25_C_kJ_per_mol": {"ωB97M-V": 23.5, "PBE0-D3(BJ)": 36.4, "r²SCAN-D4": 25.7, "LC-ωPBE-D3(BJ)": 28.5, "ωB97M-V in C-PCM": 26.8}, "energy_without_thermal_terms_by_ωB97M-V_kJ_per_mol": 3.0}, "other_saddles_or_held_points": {"about": "These are the structures' own B3LYP-D4 energies, with no thermal terms, above the reactants' complex. None is on the paths above.", "list": [{"between": ["the reactants' complex", "a side reaction's product"], "is_a_saddle": true, "energy_kJ_per_mol": 121.1, "changing_bonds_ang": ["O–Ge 2.00", "Ge–O 2.36", "O–H 1.52", "O–H 1.03"]}, {"between": ["the reactants' complex", "intermediate 2"], "is_a_saddle": false, "energy_kJ_per_mol": 146.3, "changing_bonds_ang": ["Ge–Ge 4.00"]}]}, "starts_in_the_search": 9660, "series": ["M(OH)–M′ in a ten-atom cage, as on a (111) face, in which what changes is the elements", "Ge(OH)–Ge at a corner of a ten-atom cage cut from germanium and capped with H, as on a (111) face with each etchant"], "structures_ang": {"the separate cluster": ["O -2.367 -2.558 2.099", "Ge -1.317 -1.378 1.122", "Ge 0.951 -1.684 1.972", "Ge 2.420 -0.168 0.742", "Ge 2.330 -0.697 -1.639", "Ge 0.052 -0.423 -2.472", "Ge -0.673 1.880 -2.111", "Ge -0.597 2.421 0.269", "Ge 1.684 2.134 1.089", "Ge -2.085 0.917 1.492", "Ge -1.434 -1.937 -1.259", "H -3.295 -2.496 1.823", "H 1.393 -3.155 1.782", "H 0.992 -1.381 3.489", "H 3.874 -0.337 1.261", "H 3.290 0.237 -2.418", "H 2.818 -2.147 -1.884", "H 0.004 -0.757 -3.987", "H 0.247 2.848 -2.898", "H -2.108 2.081 -2.660", "H -1.051 3.889 0.486", "H 1.761 2.498 2.593", "H 2.635 3.103 0.343", "H -2.073 1.244 3.006", "H -3.546 1.074 1.003", "H -1.014 -3.411 -1.478", "H -2.891 -1.798 -1.764"], "the reactants' complex": ["O -0.884 2.504 -0.204", "Ge -0.452 0.689 -0.206", "Ge 0.604 0.096 1.918", "Ge 1.196 -2.273 1.809", "Ge 2.743 -2.631 -0.047", "Ge 1.691 -1.983 -2.153", "Ge -0.330 -3.311 -2.491", "Ge -1.888 -2.965 -0.644", "Ge -0.819 -3.606 1.455", "Ge -2.501 -0.602 -0.547", "Ge 1.102 0.386 -2.064", "O -2.823 2.984 -2.076", "O 1.436 3.908 -0.369", "O -1.293 3.306 2.396", "O 1.396 3.949 2.389", "H -1.146 2.789 0.708", "H 1.865 0.961 2.152", "H -0.368 0.372 3.092", "H 1.874 -2.691 3.142", "H 4.040 -1.814 0.176", "H 3.156 -4.122 -0.104", "H 2.678 -2.222 -3.327", "H 0.043 -4.812 -2.589", "H -1.002 -2.928 -3.834", "H -3.164 -3.821 -0.867", "H -0.451 -5.111 1.420", "H -1.802 -3.412 2.637", "H -3.497 -0.330 0.607", "H -3.192 -0.162 -1.862", "H 0.446 0.849 -3.386", "H 2.361 1.261 -1.842", "H -2.131 2.836 -1.385", "H -3.173 2.097 -2.249", "H 2.083 3.292 -0.746", "H 0.578 3.408 -0.396", "H -0.338 3.549 2.487", "H -1.383 2.482 2.901", "H 1.833 3.136 2.689", "H 1.513 3.942 1.407"], "saddle 1": ["O 2.151 -0.639 -1.920", "Ge 1.149 -0.124 -0.384", "Ge 2.239 -0.599 1.763", "Ge 0.621 -0.541 3.594", "Ge -0.758 1.463 3.402", "Ge -2.143 1.373 1.394", "Ge -3.447 -0.689 1.360", "Ge -1.893 -2.571 1.305", "Ge -0.755 -2.552 3.464", "Ge -0.281 -2.277 -0.525", "Ge -0.751 1.421 -0.618", "O -0.846 0.614 -4.501", "O 2.129 2.899 -2.680", "O 2.386 1.646 -0.568", "O 1.734 0.857 -3.947", "H 1.981 -1.570 -2.135", "H 2.851 -2.023 1.682", "H 3.416 0.370 2.044", "H 1.392 -0.504 4.943", "H -1.664 1.604 4.652", "H 0.145 2.723 3.368", "H -3.086 2.607 1.369", "H -4.378 -0.687 0.121", "H -4.366 -0.763 2.606", "H -2.704 -3.893 1.172", "H -1.779 -2.577 4.628", "H 0.147 -3.801 3.641", "H -1.136 -2.373 -1.832", "H 0.549 -3.604 -0.555", "H -0.340 2.872 -0.967", "H -1.644 0.926 -1.791", "H -1.069 -0.267 -4.843", "H -1.281 0.659 -3.630", "H 1.319 3.427 -2.594", "H 2.250 2.385 -1.724", "H 3.322 1.408 -0.485", "H 0.764 0.762 -4.189", "H 1.874 1.845 -3.442", "H 1.902 0.194 -3.177"], "intermediate 1": ["O -2.394 1.715 0.489", "Ge -0.587 1.076 0.304", "Ge -1.270 -1.109 1.586", "Ge 0.561 -2.680 2.059", "Ge 1.642 -3.390 -0.012", "Ge 2.212 -1.387 -1.285", "Ge 3.795 -0.016 -0.030", "Ge 2.941 0.477 2.204", "Ge 2.312 -1.580 3.357", "Ge 0.965 1.903 2.021", "Ge 0.142 -0.150 -1.706", "O -3.640 1.738 -1.673", "O -3.721 -0.793 -2.331", "O -1.800 2.938 -2.934", "O -0.373 2.794 -0.802", "H -2.883 1.190 1.142", "H -2.338 -1.981 0.839", "H -1.949 -0.881 2.982", "H 0.086 -3.945 2.834", "H 2.917 -4.223 0.279", "H 0.709 -4.290 -0.862", "H 2.845 -1.773 -2.650", "H 4.070 1.306 -0.791", "H 5.154 -0.754 0.074", "H 4.033 1.235 3.009", "H 1.827 -1.234 4.789", "H 3.549 -2.500 3.521", "H 0.223 1.903 3.385", "H 1.385 3.372 1.752", "H 0.290 0.743 -2.964", "H -0.939 -1.211 -2.060", "H -2.950 2.209 -2.291", "H -3.154 1.722 -0.729", "H -4.040 -0.973 -3.230", "H -2.789 -1.076 -2.333", "H -1.181 2.906 -2.113", "H -1.373 2.372 -3.596", "H -0.574 3.572 -0.260", "H -3.704 0.774 -1.972"], "held point 1": ["O 0.311 1.302 3.058", "Ge -0.039 0.978 1.279", "Ge -2.311 1.759 0.774", "Ge -3.705 -0.005 -0.172", "Ge -3.072 -2.120 0.869", "Ge -0.873 -2.816 0.073", "Ge -0.775 -2.819 -2.367", "Ge -1.165 -0.588 -3.305", "Ge -3.456 -0.075 -2.601", "Ge 0.525 1.152 -2.675", "Ge 0.833 -1.284 0.909", "O 2.926 1.157 3.665", "O 3.507 1.993 1.313", "O 1.141 2.192 0.495", "O 4.618 0.087 -0.068", "H -0.154 2.088 3.389", "H -2.160 2.972 -0.172", "H -2.877 2.280 2.118", "H -5.171 0.335 0.212", "H -4.117 -3.210 0.522", "H -3.070 -1.977 2.412", "H -0.541 -4.222 0.641", "H 0.616 -3.377 -2.775", "H -1.810 -3.858 -2.883", "H -1.327 -0.876 -4.839", "H -4.480 -1.113 -3.137", "H -3.932 1.299 -3.150", "H 1.690 0.439 -3.512", "H 0.090 2.118 -3.877", "H 1.443 -1.744 2.254", "H 1.988 -1.159 -0.111", "H 1.939 1.221 3.556", "H 3.154 1.776 4.375", "H 3.965 1.248 0.798", "H 3.369 1.669 2.278", "H 2.534 2.090 0.922", "H 1.072 2.041 -0.487", "H 3.946 -0.611 -0.160", "H 5.366 -0.341 0.379"], "intermediate 2": ["O 1.816 3.066 -0.229", "Ge 0.527 1.764 -0.037", "Ge 1.604 -0.182 -1.077", "Ge 0.120 -1.462 -2.529", "Ge -1.497 0.016 -3.600", "Ge -2.975 0.973 -1.909", "Ge -3.978 -0.757 -0.503", "Ge -2.384 -2.281 0.571", "Ge -1.040 -3.194 -1.260", "Ge -1.078 -1.185 2.402", "Ge -1.693 2.618 -0.639", "O 2.669 -1.637 2.773", "O 2.801 0.969 2.706", "O 4.137 2.058 0.790", "O 0.553 1.610 1.817", "H 1.521 3.935 0.088", "H 2.188 -1.055 0.054", "H 2.794 0.397 -1.879", "H 1.023 -2.108 -3.616", "H -2.328 -0.790 -4.630", "H -0.778 1.141 -4.386", "H -4.105 1.771 -2.619", "H -4.982 -1.519 -1.413", "H -4.855 -0.032 0.556", "H -3.291 -3.488 0.991", "H 0.026 -4.187 -0.718", "H -1.898 -4.008 -2.267", "H -0.007 -2.383 2.501", "H -2.002 -1.765 3.568", "H -2.382 3.040 0.678", "H -1.453 3.896 -1.478", "H 1.717 -1.854 2.690", "H 3.076 -2.036 1.987", "H 2.815 -0.047 2.700", "H 3.431 1.332 1.987", "H 4.746 2.750 1.090", "H 3.368 2.533 0.381", "H -0.044 0.852 2.089", "H 1.838 1.248 2.368"], "saddle 2": ["O 1.810 3.091 -0.252", "Ge 0.559 1.760 -0.075", "Ge 1.656 -0.171 -1.117", "Ge 0.137 -1.461 -2.524", "Ge -1.472 0.036 -3.583", "Ge -2.968 0.969 -1.895", "Ge -3.996 -0.788 -0.541", "Ge -2.389 -2.261 0.580", "Ge -1.002 -3.179 -1.216", "Ge -1.116 -1.114 2.394", "Ge -1.710 2.568 -0.545", "O 2.614 -1.717 2.765", "O 2.802 0.953 2.668", "O 4.185 2.087 0.710", "O 0.628 1.569 1.807", "H 1.497 3.950 0.077", "H 2.271 -1.017 0.017", "H 2.818 0.428 -1.944", "H 1.018 -2.122 -3.618", "H -2.298 -0.750 -4.631", "H -0.742 1.171 -4.344", "H -4.077 1.796 -2.602", "H -4.939 -1.574 -1.493", "H -4.931 -0.091 0.485", "H -3.271 -3.481 1.014", "H 0.082 -4.133 -0.644", "H -1.834 -4.034 -2.211", "H -0.118 -2.352 2.626", "H -2.121 -1.550 3.553", "H -2.362 2.863 0.824", "H -1.526 3.913 -1.286", "H 1.653 -1.891 2.715", "H 2.976 -2.144 1.972", "H 2.821 -0.047 2.663", "H 3.437 1.294 1.971", "H 4.787 2.783 1.014", "H 3.403 2.561 0.332", "H 0.003 0.821 2.083", "H 1.717 1.263 2.252"], "intermediate 3": ["O 1.793 3.128 -0.220", "Ge 0.567 1.776 -0.118", "Ge 1.702 -0.138 -1.152", "Ge 0.163 -1.456 -2.509", "Ge -1.447 0.039 -3.571", "Ge -2.962 0.962 -1.895", "Ge -3.995 -0.798 -0.553", "Ge -2.383 -2.241 0.596", "Ge -0.953 -3.161 -1.166", "Ge -1.140 -1.075 2.411", "Ge -1.728 2.552 -0.512", "O 2.565 -1.847 2.692", "O 2.885 0.898 2.687", "O 4.223 2.121 0.637", "O 0.608 1.532 1.801", "H 1.456 3.974 0.117", "H 2.356 -0.947 -0.015", "H 2.827 0.490 -2.006", "H 1.032 -2.132 -3.605", "H -2.265 -0.746 -4.626", "H -0.714 1.178 -4.323", "H -4.063 1.795 -2.607", "H -4.912 -1.603 -1.513", "H -4.951 -0.110 0.459", "H -3.247 -3.469 1.040", "H 0.146 -4.077 -0.562", "H -1.756 -4.057 -2.148", "H -0.230 -2.344 2.775", "H -2.227 -1.351 3.540", "H -2.350 2.780 0.882", "H -1.574 3.926 -1.205", "H 1.594 -1.959 2.715", "H 2.827 -2.226 1.838", "H 2.881 -0.089 2.638", "H 3.487 1.232 1.975", "H 4.826 2.816 0.941", "H 3.420 2.596 0.314", "H -0.015 0.751 2.068", "H 1.555 1.281 2.180"], "saddle 3": ["O 1.486 -0.335 -2.889", "Ge 0.360 -0.322 -1.426", "Ge 0.226 -2.594 -0.518", "Ge 0.607 -2.607 1.890", "Ge 2.172 -0.827 2.466", "Ge 1.143 1.360 2.126", "Ge -1.068 1.531 3.146", "Ge -2.620 -0.223 2.437", "Ge -1.524 -2.325 3.043", "Ge -3.394 -0.097 0.084", "Ge 0.961 1.753 -0.271", "O -1.314 2.326 -3.407", "O 1.264 2.038 -4.242", "O 3.959 -0.608 -1.464", "O -1.330 -0.038 -2.235", "H 1.391 -1.136 -3.431", "H 1.302 -3.388 -1.293", "H -1.161 -3.146 -0.914", "H 1.238 -3.983 2.234", "H 2.611 -0.981 3.943", "H 3.457 -0.943 1.606", "H 2.075 2.462 2.698", "H -1.624 2.942 2.818", "H -0.881 1.495 4.687", "H -3.804 -0.104 3.450", "H -1.255 -2.395 4.570", "H -2.419 -3.547 2.706", "H -4.380 1.129 0.244", "H -4.452 -1.271 0.143", "H 2.287 2.224 -0.908", "H -0.136 2.781 -0.622", "H -1.334 2.989 -2.699", "H -0.373 2.325 -3.727", "H 1.425 1.175 -3.789", "H 1.879 2.659 -3.823", "H 3.166 -0.503 -2.029", "H 3.607 -0.636 -0.560", "H -1.382 0.874 -2.675", "H -2.164 -0.056 -1.367"], "the products' complex": ["O 1.758 -0.424 -2.466", "Ge 0.060 -0.411 -1.694", "Ge -0.279 -2.629 -0.717", "Ge 0.443 -2.687 1.616", "Ge 2.050 -0.907 2.062", "Ge 1.010 1.288 1.836", "Ge -0.849 1.449 3.408", "Ge -2.506 -0.282 2.944", "Ge -1.470 -2.484 3.118", "Ge -3.538 -0.004 0.757", "Ge 0.150 1.675 -0.418", "O -0.680 2.300 -4.097", "O 1.999 1.699 -4.191", "O 3.795 0.835 -1.083", "O -1.069 -0.280 -3.117", "H 1.990 -1.285 -2.850", "H 0.563 -3.603 -1.576", "H -1.763 -3.021 -0.873", "H 1.127 -4.060 1.854", "H 2.589 -1.058 3.507", "H 3.273 -1.047 1.121", "H 2.058 2.388 2.150", "H -1.504 2.849 3.312", "H -0.336 1.287 4.860", "H -3.640 -0.184 4.000", "H -0.997 -2.720 4.574", "H -2.505 -3.591 2.796", "H -4.034 1.444 0.547", "H -4.752 -0.949 0.615", "H 1.046 2.657 -1.205", "H -1.271 2.275 -0.367", "H -0.833 2.902 -3.353", "H 0.303 2.188 -4.132", "H 1.975 0.919 -3.584", "H 2.571 2.343 -3.747", "H 3.073 0.358 -1.553", "H 3.766 0.476 -0.183", "H -1.023 0.631 -3.495", "H -2.552 -0.336 -0.376"], "held point 2": ["O 1.307 2.030 0.368", "Ge 0.133 0.743 0.949", "Ge -2.129 1.196 0.107", "Ge -3.071 -0.769 -0.992", "Ge -2.363 -2.762 0.225", "Ge 0.025 -3.146 -0.101", "Ge 0.621 -3.140 -2.470", "Ge 0.042 -1.055 -3.622", "Ge -2.385 -0.864 -3.334", "Ge 1.330 0.949 -2.860", "Ge 1.262 -1.431 1.115", "O -1.207 3.575 3.027", "O 2.316 1.241 3.929", "O 0.052 1.323 2.777", "O 3.674 1.808 1.679", "H 1.421 1.874 -0.608", "H -1.994 2.419 -0.827", "H -2.954 1.628 1.342", "H -4.613 -0.623 -0.884", "H -3.159 -3.988 -0.289", "H -2.686 -2.618 1.733", "H 0.416 -4.503 0.546", "H 2.143 -3.436 -2.564", "H -0.081 -4.371 -3.109", "H 0.180 -1.450 -5.135", "H -3.147 -2.057 -3.975", "H -2.941 0.408 -4.031", "H 2.678 0.467 -3.575", "H 0.845 1.841 -4.097", "H 1.355 -1.739 2.628", "H 2.694 -1.210 0.581", "H -0.729 4.313 2.615", "H -2.004 3.461 2.482", "H 2.921 1.433 3.160", "H 2.518 0.331 4.199", "H 0.954 1.293 3.285", "H -0.397 2.226 2.908", "H 4.116 2.670 1.688", "H 2.855 1.937 1.132"]}, "run_times": ["search by a learned potential (OrbMol-v2) plus a model of solvation (39 atoms): 760 s on 32 vCPUs (AMD EPYC).", "convergence of saddles, with the descents to their ends, by B3LYP-D4 in C-PCM water, in PySCF, 8 runs (39 atoms): 4,750 to 11,352 s each on 32 vCPUs (AMD EPYC, Intel Xeon).", "relaxation of the lowest candidates by B3LYP-D4 in C-PCM water, in PySCF, 7 runs (30 to 39 atoms): 392 to 7,129 s each on 32 vCPUs (AMD EPYC, Intel Xeon).", "vibrations by B3LYP-D4 in C-PCM water, in PySCF, 34 runs (27 to 39 atoms): 1,517 to 6,542 s each on 32 vCPUs (AMD EPYC, Intel Xeon).", "def2-TZVPD single points in PySCF, in four functionals in SMD water, and in ωB97M-V also in C-PCM and a vacuum, 13 runs (39 atoms): 1,240 to 2,579 s each on 32 vCPUs (AMD EPYC, Intel Xeon).", "search by a learned potential (OrbMol-v2) plus a model of solvation, 3 runs (12 to 30 atoms): 43 to 606 s each on 16 vCPUs (AMD EPYC).", "relaxation of the lowest candidates by B3LYP-D4 in C-PCM water, in PySCF (27 atoms): 428 s on 16 vCPUs (AMD EPYC).", "relaxation of the lowest candidates by B3LYP-D4 in C-PCM water, in PySCF, 2 runs (3 to 12 atoms): 17 to 133 s each on 4 vCPUs (AMD EPYC).", "vibrations by B3LYP-D4 in C-PCM water, in PySCF, 2 runs (3 to 12 atoms): 7 to 235 s each on 4 vCPUs (AMD EPYC, Intel Xeon).", "search by a learned potential (OrbMol-v2) plus a model of solvation (3 atoms): 10 s on 4 vCPUs (AMD EPYC).", "def2-TZVPD single points in PySCF, in four functionals in SMD water, and in ωB97M-V also in C-PCM and a vacuum, 2 runs (27 to 30 atoms): 789 to 1,056 s each on 16 vCPUs (AMD EPYC).", "def2-TZVPD single points in PySCF, in four functionals in SMD water, and in ωB97M-V also in C-PCM and a vacuum, 2 runs (3 to 12 atoms): 18 to 81 s each on 4 vCPUs (AMD EPYC)."]}